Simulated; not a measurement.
{"formula": "RbNaInBr3", "space_group": "P2_1/m", "property": "spin–orbit splittings at the band edges", "method": {"name": "r²SCAN with spin–orbit coupling", "program": "dft", "known_error": "In our tests on 11 semiconductors with no atom heavier than tellurium, r²SCAN's split-off energies were typically 5% under the measured ones (in Carrier and Wei, arXiv:cond-mat/0403409), while its gaps are usually too narrow, and its spin splittings have had only one test against measurement (Sakano et al., arXiv:1205.3005)."}, "notes": ["The bands, and so the gap, were made self-consistent with spin–orbit coupling, with no atom moved.", "The crystal has an inversion, which with time reversal keeps every level twofold, so no band's spins are split.", "Coordinates of k are in the reciprocal axes of the conventional cell.", "The remaining notes are on the crystal's structure and ground state.", "The gap of a halide in r²SCAN+rVV10 is typically 25 to 35% too narrow, by our tests."], "values": {"r²SCAN_gap_without_the_coupling_eV": 3.34, "r²SCAN_gap_with_the_coupling_eV": 3.3, "valence_top_at": "Γ", "conduction_bottom_at": "zone-boundary point k = (0.5, 0, −0.5)", "valence_spin_splitting_meV": 0, "valence_spin_splitting_coefficient_α_eV_Å": 0, "conduction_spin_splitting_meV": 0, "conduction_spin_splitting_coefficient_α_eV_Å": 0}, "structure": {"cell": {"a": 9.564, "b": 4.521, "c": 10.558, "beta": 95.07}, "sites": [["Rb", "2e", 0.1466, 0.25, 0.1868], ["Na", "2e", 0.1359, 0.25, 0.596], ["In", "2e", 0.626, 0.25, 0.1696], ["Br", "2e", 0.1295, 0.25, 0.8618], ["Br", "2e", 0.6101, 0.25, 0.8956], ["Br", "2e", 0.8311, 0.25, 0.5565]], "relaxed_in": "r²SCAN+rVV10", "starting_structure": "a calculated one from the Alexandria database"}, "ground_state": {"method": "r²SCAN+rVV10", "program": "dft", "energy_above_hull_meV_per_atom": 87, "magnetic_order": "none"}, "notes_on_the_results": {"notes": ["Without the coupling, neither edge is a threefold level that lies clear of the other bands, so no split-off energy is given."]}, "run_times": {"this_property": ["r²SCAN single point, 2 runs (12 atoms): 15 s (24 k-points) and 18 s (90 k-points) on 4 vCPUs (Intel Xeon).", "r²SCAN single point with band energies (12 atoms, 24 k-points, bands at 58 k-points): 11 s on 16 vCPUs (Intel Xeon).", "r²SCAN single point with band energies (12 atoms, 24 k-points, bands at 28 k-points): 15 s on 4 vCPUs (Intel Xeon).", "r²SCAN+SOC single point with band energies (12 atoms, 24 k-points, with a search for the band edges over many further k-points): 18 s on 16 vCPUs (Intel Xeon).", "Together these used 11 vCPU-minutes."]}}